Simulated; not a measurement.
{"step": "SiF2CH3* → CH3* + SiF2*", "face": "tetragonal MoSi₂(110)", "about": "Part of a network of reactions for the thermal atomic layer deposition of MoSi2 on itself. The slab was cut from the crystal at rev-vdW-DF2's lattice (a = 3.215, c = 7.867 Å), and is 6.8 Å thick, with its lowest 50% of atoms held and Mo and Si outermost. In rev-vdW-DF2 its surface energy is 8% above that of the lowest face that was tried, (112), at chemical potentials midway between those of the film's equilibria with its two neighbouring solids. In rev-vdW-DF2's tests of this slab with Cl, CO and an adatom, a finer k-mesh than the energies' moved an energy of adsorption by up to 0.005 eV (0.2%), a wider cell (where the site was the same) by 0.007 eV (0.3%), and more held layers by 0.04 eV (2.1%), where the percentages are of those energies' mean size. The film is taken to be this form of the crystal, though it may grow in another, or be amorphous.", "method": "Plane-wave PAW DFT in our DFT code. rev-vdW-DF2 made the structures and vibrations, from starts that learned potentials proposed, and r²SCAN+rVV10, optB88-vdW and RPBE are single points on those structures. optB88-vdW is close kin to rev-vdW-DF2, so their agreement shows little, and RPBE has no dispersion, so it binds large fragments too weakly. A star marks what is adsorbed. Each fragment is alone in its cell on a clean face, where a film that grows is crowded and rough. Energies are electronic, with no zero-point energy unless they say so. The slab is Mo28Si56, with its lowest 42 atoms held, in a cell of 1.25 nm² by 25 Å, with a dipole correction. Its k-mesh is 2×2 shifted for structures and 3×3 for energies, which are extrapolated from a Gaussian smearing of 0.2 eV. Each energy had a search for lower electronic states. rev-vdW-DF2's also tested for a magnet, and the other methods have spin only where it found one. Wavenumbers are with the slab held still, so by the reduced mass the stretch of a bond to one of its atoms is too low, by up to about half where that atom is much the lighter. Reactants and products are each at their lowest found, and apart, from runs that aren't among those timed here. Atoms count as bonded within 1.22 times the sum of their covalent radii plus 0.1 Å, and hollows of different stacking aren't told apart.", "search": "The learned potential PET-MAD began 18 scans and 40 guesses with the bonds half made, and refined the lowest, which it also tried at 24 other places. Another learned potential climbed from 32 copies of the lowest tops. DFT tried 4 of the lowest paths, and a lower one may exist. Moves between sites and conformers are taken to be faster than the step. One calculator jumped between all these structures, which is the likely cause of any warning on its trajectory's energy.", "known_errors": ["Against 15 barriers of small molecules on Ru, Rh, Ir and NiAl, derived from measurements (three are those of functionals that match molecular beams, one of them RPBE), the mean absolute error was 0.41 eV (46% of the mean size) in rev-vdW-DF2, 0.50 (55%) in r²SCAN+rVV10, 0.35 (39%) in optB88-vdW and 0.16 (18%) in RPBE. On average rev-vdW-DF2 put the 7 from the gas 0.56 eV (77%) too low, the 5 splittings on the surface 0.29 eV (31%) too low and the 3 recombinations 0.28 eV (22%) too high. In rev-vdW-DF2, 29 differences between them of over 0.2 eV (0.87 on average) were 58% off, and 86% had the right sign. So rev-vdW-DF2 missed our pass mark (0.2 eV and 25%, with differences under 50% off and 85% right in sign). RPBE met it. Trends between faces are barely tested. No measured case had a halogen, a precursor or a large ligand, or was on Mo or a silicide.", "A random 162 steps were searched again on PET-MAD alone, about three times as hard and from another seed. In rev-vdW-DF2 its top was over 0.1 eV lower (about 14% of a typical barrier) in 24, and that much higher in 11. Only 10 of the lower ones were converged saddles that lead to the products, and those were at most 0.5 eV lower.", "As a test of the program alone, VASP made r²SCAN+rVV10 single points on the same structures for 1099 steps of smaller fragments without spin. Its barriers differed from our DFT code's by a mean 0.004 eV (0.6% of their mean size), and by at most 0.03."], "outcome": "The top is a saddle that was converged on DFT's forces, with a negative curvature along its mode. DFT relaxations from its two sides gave the structures before and after it. Those could stop at 0.05 eV/Å, so either may be a shelf and no true minimum.", "top_above_the_reactants_eV": {"rev-vdW-DF2": 0.93, "r²SCAN+rVV10": 0.97, "optB88-vdW": 0.99, "RPBE": 1.05, "range": "0.12 eV, 12% of their mean size (0.06 eV without RPBE)"}, "reaction_energy_eV": {"rev-vdW-DF2": 0.46, "r²SCAN+rVV10": 0.56, "optB88-vdW": 0.55, "RPBE": 0.68, "range": "0.22 eV, 39% of their mean size (0.10 eV without RPBE)", "signs": "agree"}, "rates": {"about": "By transition-state theory, at kT/h over the highest in free energy of the top and the two sides, with no tunnelling, diffusion or count of equivalent paths. Where two fragments meet, a constant is per site, and is to be multiplied by both coverages. The adsorbate's atoms vibrate harmonically on a rigid slab, with imaginary modes and those under 50 cm⁻¹ raised to that, which understates the entropy of what is loosely bound.", "°C": [200, 300, 400], "forward": {"rev-vdW-DF2_zero_point_change_to_the_top_eV": -0.04, "rev-vdW-DF2_prefactor_over_the_top_at_300_°C_per_s": "1.4e+12", "log10_rate_constant_per_s": {"rev-vdW-DF2": [2.6, 4.3, 5.5], "r²SCAN+rVV10": [2.2, 3.9, 5.2], "optB88-vdW": [2.0, 3.8, 5.0], "RPBE": [1.3, 3.2, 4.5], "range": [1.3, 1.1, 1.0], "range_without_RPBE": [0.6, 0.5, 0.5]}}, "backward": {"rev-vdW-DF2_zero_point_change_to_the_top_eV": 0.0, "rev-vdW-DF2_prefactor_over_the_top_at_300_°C_per_s": "2.8e+12", "log10_rate_constant_per_s": {"rev-vdW-DF2": [7.4, 8.3, 9.0], "r²SCAN+rVV10": [8.1, 8.9, 9.4], "optB88-vdW": [7.7, 8.6, 9.2], "RPBE": [8.4, 9.1, 9.7], "range": [1.0, 0.8, 0.7], "range_without_RPBE": [0.7, 0.6, 0.4]}}}, "in_rev-vdW-DF2": {"apart": {"SiF2CH3*": "Si to 1 Mo", "CH3*": "C to 1 Mo and 1 Si; H to 1 Mo", "SiF2*": "Si to 1 Mo"}, "along_the_path": {"before": {"eV_against_the_top_on_the_structures_mesh": -0.94, "parting_C1–Si5_Å": 1.88, "bonded": "Si to 1 Mo"}, "top": {"eV_against_the_top_on_the_structures_mesh": 0.0, "parting_C1–Si5_Å": 2.2, "bonded": "C to 1 Si; Si to 1 Mo and 1 Si"}, "after": {"eV_against_the_top_on_the_structures_mesh": -0.48, "parting_C1–Si5_Å": 3.48, "bonded": "C to 1 Si; Si to 1 Mo"}}, "at_the_top": {"bonds_to_the_slab_Å": {"C1–Si(s)": [2.2], "Si5–Mo(s)": [2.43], "Si5–Si(s)": [2.66]}, "own_bonds_Å": {"C1–H2": 1.1, "C1–H3": 1.1, "C1–H4": 1.11, "C1–Si5": 2.2, "Si5–F6": 1.62, "Si5–F7": 1.62}, "bader_charge_e": -0.48, "bader_charges_e": {"C1": -0.73, "H2": 0.04, "H3": 0.04, "H4": 0.07, "Si5": 1.84, "F6": -0.86, "F7": -0.87}, "work_function_eV": {"clean": 4.45, "with_it": 4.74}, "d_band_centre_of_the_bonded_atoms_when_clean_eV": -0.11, "largest_move_of_a_slab_atom_Å": 0.41, "wavenumbers_cm-1": "203i 37 82 94 165 171 184 235 312 351 388 618 684 783 819 1205 1360 1392 2896 2930 3025", "structure_Å": "C1 0.00 0.00 2.59; H2 -0.86 -0.59 2.93; H3 0.84 -0.69 2.39; H4 0.40 0.57 3.45; Si5 -0.79 2.02 2.24; F6 -2.03 1.71 3.23; F7 0.26 2.77 3.23; Si(s) -0.17 0.20 0.41; Mo(s) -1.00 2.67 -0.10"}}, "run_times": ["a search for a fragment's poses with the learned potential PET-MAD (91 atoms): 481 s on 16 vCPUs (AMD EPYC).", "a search for a step's saddles with the learned potential PET-MAD (91 atoms): 1,700 s on 16 vCPUs (AMD EPYC).", "rev-vdW-DF2 search for a saddle and its ends in our DFT code, with the learned potential PET-MAD choosing the steps, 2 runs (91 atoms): 553 to 815 s each on 16 vCPUs (AMD EPYC).", "rev-vdW-DF2 relaxation of a slab in our DFT code (84 atoms): 23 s on 16 vCPUs (AMD EPYC).", "rev-vdW-DF2 single point on a slab in our DFT code, with a search for lower electronic states, 3 runs (84 to 91 atoms): 23 to 351 s each on 16 vCPUs (AMD EPYC, Intel Xeon).", "r²SCAN+rVV10 single point on a slab in our DFT code, with a search for lower electronic states, 2 runs (84 to 91 atoms): 89 to 298 s each on 16 vCPUs (AMD EPYC, Intel Xeon).", "optB88-vdW single point on a slab in our DFT code, with a search for lower electronic states, 2 runs (84 to 91 atoms): 34 to 90 s each on 16 vCPUs (AMD EPYC, Intel Xeon).", "RPBE single point on a slab in our DFT code, with a search for lower electronic states, 2 runs (84 to 91 atoms): 37 to 40 s each on 16 vCPUs (AMD EPYC).", "searches for saddles and their ends with a learned potential, and not DFT (91 atoms): 23 s on one shared H100.", "rev-vdW-DF2 force constants of an adsorbate by finite differences in our DFT code, 2 runs (91 atoms): 316 to 545 s each on 16 vCPUs (AMD EPYC)."]}